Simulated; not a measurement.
{"formula": "LiFePO4", "space_group": "Pnma", "property": "relaxed structure and ground state", "method": {"name": "rVV10", "program": "VASP 6.6.1", "in_general": "The crystal is relaxed with density functional theory in VASP, a plane-wave PAW code, using rVV10, a nonlocal van der Waals functional, with spin. DFT starts from a learned potential's guess (PET-MAD or PET-OMat) where that lies near the starting structure, and from the starting structure too where the guess goes far. A few collinear magnetic orders are tried wherever a moment survives, and the relaxation keeps the starting symmetry unless such an order lowers it. All this is at 0 K, for perfectly ordered crystals, without zero-point energy, spin–orbit coupling or a Hubbard U. VASP gives the energies, forces and stresses, and our own optimiser moves the atoms and the cell, with the stress corrected for the finite cutoff.", "caveats": ["This functional's exchange is a GGA's, which makes a magnetic insulator's gap far too narrow, or closes it. In our test rev-vdW-DF2 gave NiCl₂ 1.0 eV, where HSE06 gave 4.2."]}, "notes": ["This functional's exchange is a GGA's, which makes a magnetic insulator's gap far too narrow, or closes it. In our test rev-vdW-DF2 gave NiCl₂ 1.0 eV, where HSE06 gave 4.2."], "structure": {"cell": {"a": 10.368, "b": 6.036, "c": 4.719}, "sites": [["Li", "4a", 0, 0, 0], ["Fe", "4c", 0.2172, 0.25, 0.4735], ["P", "4c", 0.4052, 0.25, 0.9214], ["O", "4c", 0.0435, 0.25, 0.7106], ["O", "4c", 0.4061, 0.25, 0.2478], ["O", "8d", 0.1671, 0.5445, 0.2871]], "relaxed_in": "rVV10", "starting_structure": "a measured one from the Crystallography Open Database", "before_relaxation": {"space_group": "Pnma", "cell": {"a": 10.336, "b": 6.006, "c": 4.693}, "sites": [["Li", "4a", 0, 0, 0], ["Fe", "4c", 0.2178, 0.25, 0.4749], ["P", "4c", 0.4051, 0.25, 0.9184], ["O", "4c", 0.0426, 0.25, 0.7055], ["O", "4c", 0.4029, 0.25, 0.2431], ["O", "8d", 0.1657, 0.5468, 0.285]]}}, "values": {"volume_Å3_per_atom": 10.55, "density_g_per_cm3": 3.55, "formation_energy_eV_per_atom": -2.047, "band_gap_eV": 0.59, "least_direct_gap_eV": 0.59, "magnetic_order": "antiferromagnetic", "net_spin_moment_μB_per_formula_unit": 0.0, "largest_atomic_spin_moment_μB": 3.28}, "measured": ["Measured at 293 K: a = 10.336 Å, b = 6.006 Å and c = 4.693 Å (Janssen et al., Chemistry of Materials, 2013; COD 4001845). The relaxed volume is 1.4% larger. In the measured cell, the relaxed fractional coordinates put every atom within 0.04 Å of its measured place."], "notes_on_the_results": {"notes": ["Relaxed LiFePO₄: space group Pnma, 28 atoms in the primitive cell, 10.55 Å³ per atom, 3.55 g/cm³", "Neighbours: Li has 6 O (2 at 2.08, 2 at 2.15 and 2 at 2.22 Å) [LiO₆ octahedron, angles 71 to 109°]. Fe has 6 O at 2.05 to 2.27 Å [FeO₆ octahedron, uneven bonds, angles 66 to 120°]. P has 4 O (1 at 1.54, 1 at 1.56 and 2 at 1.58 Å). O1 has 1 P at 1.56 Å, 2 Li at 2.08 Å and 1 Fe at 2.12 Å. O2 has 1 P at 1.54 Å, 2 Li at 2.15 Å and 1 Fe at 2.23 Å. O3 has 1 P at 1.58 Å, 2 Fe at 2.05 and 2.27 Å and 1 Li at 2.22 Å. The shortest Li–Li distance is 3.02 Å, Li–Fe 3.30 Å and Fe–Fe 3.89 Å.", "Formation energy: −2.047 eV per atom, from bcc Li (space group Im-3m), ferromagnetic bcc Fe (space group Im-3m), black P (space group Cmce; measured enthalpies start from red P or else from white P, which lies higher) and O₂ molecules.", "Magnetism: antiferromagnetic, with no net moment. Spins are opposed in all of the Fe–Fe pairs at 3.89 Å and in none at 4.72 Å. The spins form alternating (010) layers, 3.0 Å apart. The moments within atomic spheres, whose radii are about 0.4 of each atom's shortest bond and so grow with it, are Fe ±3.28, O1 ±0.03 μB.", "This is the lowest state found from 14 collinear starts. On the structure relaxed from parallel spins, rougher runs with fewer k-points give the states these energies in meV per Fe, by the share of Fe–Fe pairs that are opposed: this order (all at 3.89 Å, all at 5.44 Å and none at 5.61 Å), −34; half at 3.89 Å, half at 5.44 Å and half at 5.61 Å, −27; half at 3.89 Å, half at 5.44 Å and none at 5.61 Å, −27; all at 3.89 Å, none at 5.44 Å and all at 5.61 Å, −26; parallel, 0. With each relaxed and with the full k-points, this state lies 34 meV per Fe below parallel spins. The list leaves out further states, from −26 up.", "Band gap (rVV10): 0.59 eV, direct, at the zone-boundary point k = (0, 0.5, 0.5). Here k is in the reciprocal axes of the conventional cell."]}, "run_times": {"this_calculation": ["The learned potential PET-OMat, first guess at the structure, which DFT may not use (28 atoms): 9 s on 4 vCPUs (Intel Xeon).", "VASP, rVV10 single point, 19 runs: from 45 s (28 atoms, 36 k-points, light settings) to 12 min (56 atoms, 16 k-points, spin-polarised, light settings) on 32 vCPUs, summing to 1.8 h.", "The learned potential PET-OMat, finite-difference Hessian to precondition DFT's relaxation, 2 runs (28 atoms): 8 to 13 s each on 4 vCPUs (Intel Xeon).", "VASP, rVV10 relaxation, 2 runs (28 atoms, 36 k-points, spin-polarised): 4.3 min (3 steps) and 12 min (5 steps) on 32 vCPUs.", "VASP, rVV10 single point with band energies (28 atoms, 105 k-points, bands at 140 k-points, spin-polarised): 23 min on 32 vCPUs (AMD EPYC).", "Together these used 79 vCPU-hours."]}}